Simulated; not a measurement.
{"formula": "NaPt(SO4)2", "space_group": "C2/m", "property": "altermagnetism and spin splitting", "method": {"name": "r²SCAN", "program": "dft", "known_error": "Its classing of a given order agreed with a second analysis for all 137 antiferromagnets in our tests, so it is as sure as the calculated order and structure."}, "notes": ["In the calculated order, spins are opposed in all of the Pt–Pt pairs at 4.93 Å and in none at 5.13 Å. The real crystal's pattern can be another.", "The values leave out spin–orbit coupling.", "The remaining notes are on the crystal's structure and ground state.", "The magnetic orders were compared without spin–orbit coupling, which is strong on Pt, and can change which is lowest.", "r²SCAN can choose the wrong magnetic order, or give one to a crystal that really has none."], "caution": "The crystal's structure or ground state is in some doubt; see the notes after the results.", "structure": {"cell": {"a": 8.41, "b": 5.134, "c": 7.152, "beta": 93.09}, "sites": [["Na", "2a", 0, 0, 0], ["Pt", "2c", 0, 0, 0.5], ["S", "4i", 0.3593, 0, 0.2851], ["O", "4i", 0.2714, 0, 0.4545], ["O", "4i", 0.2691, 0, 0.1085], ["O", "8j", 0.0307, 0.2623, 0.7131]], "relaxed_in": "r²SCAN", "starting_structure": "a calculated one from the Alexandria database"}, "values": {"is_altermagnet": false, "largest_spin_moment_within_a_sphere_μB": 0.54}, "ground_state": {"method": "r²SCAN", "program": "dft", "energy_above_hull_meV_per_atom": 26, "magnetic_order": "antiferromagnetic"}, "notes_on_the_results": {"notes": ["It isn't an altermagnet, since a translation takes one spin's atoms to the other's, which makes the two spins' bands the same at every k-point. None of the orders that were searched is one.", "The remaining notes are on the crystal's structure and ground state.", "Without a U, the gap in r²SCAN of a compound with moments on an open d shell can be several times too narrow."]}}